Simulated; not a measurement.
{"formula": "NbPt3", "space_group": "Pmmn", "property": "shifts of the vibrations at Γ with pressure", "method": {"name": "harmonic modes at Γ, from force constants by perturbation theory in r²SCAN, in cells with 2% less and more volume, with the shape and atoms relaxed", "program": "The DFT code, with our own scripts for the modes and their slopes", "known_error": "In our only test on a metal, Sb, the slope was nearly twice the measured one, while in 14 insulators without moments, half of 62 measured slopes, all under 10 cm⁻¹ per GPa, were met within 0.4."}, "notes": ["A Grüneisen parameter is −d ln ν/d ln V, and a slope is that times the frequency over the bulk modulus, both at zero pressure and 0 K.", "In our tests, two codes' Grüneisen parameters differed by up to 0.15 for lines above 170 cm⁻¹, and mostly by up to 0.4 for those from 90 to 150, and none under 90 was compared. For a line near 90 cm⁻¹ that pressure softens fast, they were −5.9 and −4.4.", "The k-points can move a metal's low modes far: in our tests a denser mesh raised one by half in one metal, and made a large imaginary one real in another.", "The values leave out spin–orbit coupling."], "caution": "Some of these results are doubtful; see the notes after them.", "structure": {"origin_choice": 2, "cell": {"a": 4.59, "b": 5.566, "c": 4.899}, "sites": [["Nb", "2a", 0.25, 0.25, 0.1582], ["Pt", "2b", 0.25, 0.75, 0.1592], ["Pt", "4e", 0.25, 0.5001, 0.665]], "relaxed_in": "r²SCAN", "starting_structure": "a calculated one from the Materials Project"}, "values": {"highest_mode_slope_cm-1_per_GPa": 2.2, "highest_mode_gruneisen_parameter": 3.11, "least_gruneisen_parameter_of_modes_from_50_cm-1": 2.2, "modes": [{"frequency_cm-1": 84, "symmetry": "B3g", "allowed_in": "Raman", "gruneisen_parameter": 2.4, "slope_cm-1_per_GPa": 0.7, "kinetic_energy_and_motion": "Pt 100%"}, {"frequency_cm-1": 91, "symmetry": "Au", "allowed_in": "neither Raman nor infrared", "gruneisen_parameter": 2.6, "slope_cm-1_per_GPa": 0.9, "kinetic_energy_and_motion": "Pt 100%"}, {"frequency_cm-1": 92, "symmetry": "B2g", "allowed_in": "Raman", "gruneisen_parameter": 3.0, "slope_cm-1_per_GPa": 1.0, "kinetic_energy_and_motion": "Pt 93%"}, {"frequency_cm-1": 94, "symmetry": "Ag", "allowed_in": "Raman", "gruneisen_parameter": 2.5, "slope_cm-1_per_GPa": 0.9, "kinetic_energy_and_motion": "Pt 100%"}, {"frequency_cm-1": 104, "symmetry": "B2u", "allowed_in": "infrared", "gruneisen_parameter": 2.7, "slope_cm-1_per_GPa": 1.0, "kinetic_energy_and_motion": "Pt 100%"}, {"frequency_cm-1": 108, "symmetry": "B3g", "allowed_in": "Raman", "gruneisen_parameter": 2.4, "slope_cm-1_per_GPa": 1.0, "kinetic_energy_and_motion": "Pt 95%"}, {"frequency_cm-1": 119, "symmetry": "B3u", "allowed_in": "infrared", "gruneisen_parameter": 3.5, "slope_cm-1_per_GPa": 1.5, "kinetic_energy_and_motion": "Pt 100%"}, {"frequency_cm-1": 131, "symmetry": "B2g", "allowed_in": "Raman", "gruneisen_parameter": 2.3, "slope_cm-1_per_GPa": 1.1, "kinetic_energy_and_motion": "Pt 68%, Nb 32%"}, {"frequency_cm-1": 135, "symmetry": "B2u", "allowed_in": "infrared", "gruneisen_parameter": 2.7, "slope_cm-1_per_GPa": 1.4, "kinetic_energy_and_motion": "Pt 100%"}, {"frequency_cm-1": 139, "symmetry": "B1g", "allowed_in": "Raman", "gruneisen_parameter": 2.9, "slope_cm-1_per_GPa": 1.5, "kinetic_energy_and_motion": "Pt 100%"}, {"frequency_cm-1": 141, "symmetry": "B3g", "allowed_in": "Raman", "gruneisen_parameter": 2.4, "slope_cm-1_per_GPa": 1.2, "kinetic_energy_and_motion": "Pt 78%, Nb 22%"}, {"frequency_cm-1": 143, "symmetry": "B1u", "allowed_in": "infrared", "gruneisen_parameter": 2.5, "slope_cm-1_per_GPa": 1.4, "kinetic_energy_and_motion": "Pt 96%"}, {"frequency_cm-1": 144, "symmetry": "Ag", "allowed_in": "Raman", "gruneisen_parameter": 2.2, "slope_cm-1_per_GPa": 1.2, "kinetic_energy_and_motion": "Pt 63%, Nb 37%"}, {"frequency_cm-1": 156, "symmetry": "Ag", "allowed_in": "Raman", "gruneisen_parameter": 2.6, "slope_cm-1_per_GPa": 1.5, "kinetic_energy_and_motion": "Pt 100%"}, {"frequency_cm-1": 171, "symmetry": "B3u", "allowed_in": "infrared", "gruneisen_parameter": 3.14, "slope_cm-1_per_GPa": 2.0, "kinetic_energy_and_motion": "Nb 86%"}, {"frequency_cm-1": 174, "symmetry": "B2u", "allowed_in": "infrared", "gruneisen_parameter": 3.11, "slope_cm-1_per_GPa": 2.0, "kinetic_energy_and_motion": "Nb 86%"}, {"frequency_cm-1": 174, "symmetry": "B1u", "allowed_in": "infrared", "gruneisen_parameter": 2.36, "slope_cm-1_per_GPa": 1.5, "kinetic_energy_and_motion": "Pt 90%"}, {"frequency_cm-1": 181, "symmetry": "B1u", "allowed_in": "infrared", "gruneisen_parameter": 3.03, "slope_cm-1_per_GPa": 2.0, "kinetic_energy_and_motion": "Nb 72%, Pt 28%"}, {"frequency_cm-1": 181, "symmetry": "B3g", "allowed_in": "Raman", "gruneisen_parameter": 3.14, "slope_cm-1_per_GPa": 2.1, "kinetic_energy_and_motion": "Nb 73%, Pt 27%"}, {"frequency_cm-1": 182, "symmetry": "Ag", "allowed_in": "Raman", "gruneisen_parameter": 3.12, "slope_cm-1_per_GPa": 2.1, "kinetic_energy_and_motion": "Nb 63%, Pt 37%"}, {"frequency_cm-1": 191, "symmetry": "B2g", "allowed_in": "Raman", "gruneisen_parameter": 3.11, "slope_cm-1_per_GPa": 2.2, "kinetic_energy_and_motion": "Nb 61%, Pt 39%"}], "bulk_modulus_GPa": 270, "percent_change_of_axes_for_1_percent_of_volume": {"a": 0.34, "b": 0.33, "c": 0.33}}, "ground_state": {"method": "r²SCAN", "program": "dft", "energy_above_hull_meV_per_atom": 0, "magnetic_order": "none"}, "notes_on_the_results": {"notes": ["If it's really a metal, free electrons largely hide the infrared lines.", "A separate calculation of its harmonic spectrum, by frozen waves, found no imaginary mode at its own wavevectors."]}, "run_times": {"this_property": ["r²SCAN relaxation in a fixed cell, 8 runs (8 atoms, 720 k-points): from 6 s (2 steps) to 17 s (4 steps) on 16 vCPUs (AMD EPYC), summing to 86 s.", "r²SCAN DFPT Γ-point phonons with their ground state, 3 runs (8 atoms, 720 k-points): 7.3 to 8.0 min each on 16 vCPUs (AMD EPYC), summing to 23 min.", "Together these used 6.5 vCPU-hours."]}}